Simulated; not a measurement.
{"formula": "YMg2Ag", "space_group": "Cmcm", "property": "relaxed structure and formation energy", "method": {"name": "r²SCAN", "program": "dft", "known_error": "On alloys and other crystals with few anions or none in our tests, it missed measured formation enthalpies by 0.05 eV per atom and volumes by 1.5% on average. Its competing phases and elements may have used any of our builds. Put on one zero, their energies agreed within 0.13 meV per atom in nine of ten, but about one magnetic run in fifty ended in another state."}, "notes": ["A learned potential took the relaxation's first steps, and DFT finished it. No distortion of lower symmetry was looked for, except any that an order of spins or orbitals brings, so the crystal may be unstable against one.", "The hull is built from a list of measured and predicted phases of these elements, in the same method. Most of those were relaxed by a learned potential and then loosely by DFT, which in a few left the potential's cell as it was.", "In our tests the cohesive energies of 22 transition metals missed by 0.4 eV per atom on average, and a compound carries its elements' errors in proportion.", "The states at the Fermi level are averaged over about 0.1 eV.", "The formation energy is relative to hcp Y (ferromagnetic in r²SCAN, unlike the real metal; the moments lower that metal by about 40 meV per Y atom), hcp Mg and fcc Ag.", "Our list of phases has no other structure of this formula, so none was compared."], "values": {"formation_energy_eV_per_atom": -0.218, "energy_above_hull_meV_per_atom": 6, "cohesive_energy_eV_per_atom": 2.82, "band_gap_eV": 0.0, "states_at_fermi_level_per_eV_per_atom": 0.59, "unenhanced_sommerfeld_coefficient_mJ_per_K2_per_mol_of_atoms": 1.39, "density_g_per_cm3": 4.37, "volume_Å3_per_atom": 23.31, "magnetic_order": "none", "dimensions_of_bonding": 3, "is_polar": false, "nearest_neighbours_Å": {"Mg–Ag": 2.78, "Y–Ag": 3.02}, "neighbours": {"Y": "3 Ag (1 at 3.02 and 2 at 3.12 Å) and 10 Mg (4 at 3.42, 4 at 3.45 and 2 at 3.48 Å)", "Mg": "3 Ag (1 at 2.78 and 2 at 2.86 Å), 4 Mg (1 at 3.15, 1 at 3.16 and 2 at 3.24 Å) and 5 Y (2 at 3.42, 2 at 3.45 and 1 at 3.48 Å)", "Ag": "6 Mg (2 at 2.78 and 4 at 2.86 Å) and 3 Y (1 at 3.02 and 2 at 3.12 Å)"}, "lowest_mixture_of_other_formulas": [{"formula": "Y5Mg16Ag5", "space_group": "Cmcm", "share_of_atoms": 0.591, "formation_energy_eV_per_atom": -0.183, "structure_is_by_analogy": true}, {"formula": "YMgAg", "space_group": "P-62m", "share_of_atoms": 0.409, "formation_energy_eV_per_atom": -0.284, "structure_is_from": "the Materials Project"}], "energy_above_that_mixture_meV_per_atom": 6}, "structure": {"cell": {"a": 4.42, "b": 10.45, "c": 8.073}, "sites": [["Y", "4c", 0, 0.0589, 0.25], ["Mg", "8f", 0, 0.3552, 0.0542], ["Ag", "4c", 0, 0.7695, 0.25]], "relaxed_in": "r²SCAN", "before_relaxation": {"source": "a calculated one from the Alexandria database", "space_group": "Cmcm", "cell": {"a": 4.501, "b": 10.38, "c": 8.059}, "sites": [["Y", "4c", 0, 0.0604, 0.25], ["Mg", "8f", 0, 0.3569, 0.0554], ["Ag", "4c", 0, 0.7706, 0.25]]}}, "notes_on_the_results": {"notes": ["The relaxed crystal is itself among the listed phases, one from Alexandria.", "No lower state came from starting with parallel or opposed spins."]}, "run_times": {"relaxation_and_ground_state": ["The learned potential PET-MAD, first guess at the structure, which DFT may not use (8 atoms): 16 s on 4 vCPUs (AMD EPYC).", "r²SCAN single point, 8 runs (8 atoms): from 7 s (256 k-points, light settings) to 23 s (240 k-points, spin-polarised, light settings) on 4 vCPUs (AMD EPYC), summing to 2.1 min.", "r²SCAN single point, 4 runs (16 atoms, spin-polarised, light settings): from 12 s (120 k-points) to 21 s (128 k-points) on 16 vCPUs (AMD EPYC), summing to 62 s.", "r²SCAN relaxation, 2 runs (8 atoms): 15 s (240 k-points, 9 steps) and 17 s (480 k-points, 7 steps) on 16 vCPUs (AMD EPYC).", "r²SCAN single point with band energies (8 atoms, 240 k-points, bands at 222 k-points): 11 s on 16 vCPUs (AMD EPYC).", "Together these used 37 vCPU-minutes."]}}